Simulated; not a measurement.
{"formula": "CuScSb2S5", "space_group": "Cmc2_1", "property": "point defect", "of": {"defect": "Co on Sc's site"}, "method": {"name": "DD-RSH-CAM supercell at one k-point, with the atoms held where r²SCAN+rVV10 left them after a search in PBEsol, and corrected for its size", "program": "VASP 6.6.1, with our DFT code for the band gap and the permittivities, and pydefect 0.10.1 for the correction", "known_error": "Only four levels of V to Ni in semiconductors were checked, which were 0.5 eV from measured ones on average and up to 1.2."}, "notes": ["Charges from +2 to −2 were calculated, in a supercell of 54 atoms whose images lie 10.6 Å apart. There, at one mean-value k-point, away from Γ, VASP relaxed 26 defect structures with PBEsol, and then, with r²SCAN+rVV10, the best at each charge that the defect held. A relaxation stops, often at its first step in the second functional, once it is predicted to gain under 4 meV more in the first or 8 meV in the second, and that gain is counted. One that runs out of steps may have up to 50 meV left. The size correction (after Kumagai and Oba) uses a static permittivity of 13 to 40 by axis.", "Where Co has a partly filled d or f shell, its levels are less sure, since its structures and spins come from semilocal functionals, and a hybrid too can misplace such a shell.", "An electron that might trap itself beside it wasn't sought. Only the nearest neighbours are listed, so longer bonds may be left out.", "The remaining notes are on the crystal's structure and ground state.", "r²SCAN+rVV10 puts Cu's and Ag's filled d levels too high, so such a compound's gap is typically 0.6 to 1.1 eV too narrow, and can close."], "caution": "Some of these results are doubtful; see the notes after them.", "structure": {"cell": {"a": 3.777, "b": 17.925, "c": 11.718}, "sites": [["Cu", "4a", 0, 0.0737, 0], ["Sc", "4a", 0, 0.2997, 0.4495], ["Sb", "4a", 0, 0.3491, 0.7845], ["Sb", "4a", 0, 0.4123, 0.1866], ["S", "4a", 0, 0.0058, 0.163], ["S", "4a", 0, 0.1524, 0.4346], ["S", "4a", 0, 0.189, 0.0922], ["S", "4a", 0, 0.2115, 0.795], ["S", "4a", 0, 0.4412, 0.395]], "relaxed_in": "r²SCAN+rVV10", "starting_structure": "a calculated one from the Alexandria database"}, "values": {"host_band_gap_eV": 1.68, "stable_charges": [0, -1], "further_charges_may_be_stable": true, "transition_levels": [{"charges": "0/-1", "above_valence_band_eV": null, "below_conduction_band_eV": null}]}, "ground_state": {"method": "r²SCAN+rVV10", "program": "our DFT code", "energy_above_hull_meV_per_atom": 16, "magnetic_order": "none"}, "notes_on_the_results": {"notes": ["VASP then ran DD-RSH-CAM on four of the defect's structures and on the perfect cell, with the atoms held. Those are the states that were stable in r²SCAN or might become so, with any other spin that lay lowest in PBEsol but that neither of the two could hold, and the hybrid hasn't tested any other charge. The valence-band top is the perfect cell's highest level, moved by r²SCAN's step from its k-point to the true top, and the gap of 1.7 eV is DD-RSH-CAM's by our DFT code. These values leave out spin–orbit coupling, which narrows the ground state's gap by 0.02 eV. DD-RSH-CAM's share of exact exchange falls from 100% at short range to 11% at long range, which is the inverse of the crystal's electronic permittivity, and is half way between at 0.4 Å. In our tests DD-RSH-CAM gives Cu₂O its measured gap, but makes those of CuCl, CuBr and CuI 0.5 to 0.8 eV too wide.", "As the Fermi level rises through the gap, the defect's charge goes from 0 to −1. (0/−1) isn't settled: at a charge of 0, a further hole may well be held like the one before it, but this method can't show by how much. It isn't known whether the defect can turn positive.", "Counting from the valence-band top, the study from r²SCAN+rVV10's energies, in HSE06's gap of 1.6 eV, has (+1/0) at 0.28 eV; (0/−1) at 0.66 eV; (−1/−2) at 1.53 eV. That puts (+1/0) 1.30 eV, (0/−1) 0.91 eV and (−1/−2) 0.05 eV below HSE06's conduction-band bottom.", "At a charge of −1, with three unpaired electrons and 95% of the atoms' spin on one Co, it has 5 S at 2.32 to 2.64 Å and 2 Cu at 2.76 to 3.17 Å, where Sc had 6 S at 2.53 to 2.65 Å and 2 Cu at 3.01 Å (of which 1 S is now 2.93 Å away), and lies 0.3 Å off the site.", "At a charge of −1, DD-RSH-CAM leaves a force of 0.9 eV/Å, net of any in the perfect cell, on an atom, so that state might gain up to some tenths of an eV by relaxing.", "These further numbers aren't settled. By DD-RSH-CAM's own states, at +1, 0, −1 and −2, (0/−1) lies 1.55 eV inside the valence band."]}, "run_times": {"this_property": ["Our DFT code, r²SCAN DFPT permittivity and Born charges with their ground state (18 atoms, 81 k-points, further k-points of its own for the field's response): 1.9 min on 16 vCPUs (Intel Xeon).", "Our DFT code, RPA@r²SCAN dielectric matrix at one q-point with its ground state (18 atoms, 3 k-points, 1,655 empty bands, 150 eV screening cutoff): 2.4 min on 16 vCPUs (Intel Xeon).", "Our DFT code, DD-RSH-CAM single point (18 atoms, 60 k-points): 3.6 min on 32 vCPUs (Intel Xeon).", "Our DFT code, DD-RSH-CAM's screened stand-in single point with band energies (18 atoms, 60 k-points, bands at 2 k-points): 4.3 min on 32 vCPUs (Intel Xeon).", "Our DFT code, r²SCAN single point, 2 runs (18 atoms): 16 s (24 k-points) and 47 s (120 k-points) on 4 vCPUs (AMD EPYC).", "Our DFT code, r²SCAN single point with band energies, 2 runs (18 atoms, 81 k-points): 16 s (bands at 16 k-points) and 26 s (bands at 86 k-points) on 16 vCPUs (AMD EPYC).", "Our DFT code, HSE06 single point with band energies (18 atoms, 60 k-points, bands at 2 k-points): 2.4 min on 32 vCPUs (Intel Xeon).", "Our DFT code, r²SCAN single point with band energies (18 atoms, 81 k-points, bands at 4 k-points): 25 s on 4 vCPUs (Intel Xeon).", "Our DFT code, r²SCAN DFPT Γ-point phonons, permittivity and Born charges with their ground state (18 atoms, 81 k-points, further k-points of its own for the field's response): 2.3 min on 16 vCPUs (Intel Xeon).", "pydefect, finite-size charge corrections, 37 runs: 1 to 3 s each on 4 vCPUs (AMD EPYC), summing to 84 s.", "Its runs, timed or not, include those on the perfect crystal, and the semilocal search for the defect's structures."]}}